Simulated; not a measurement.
{"formula": "BaPdAgSn2", "space_group": "I-4m2", "property": "Mössbauer parameters", "of": {"nucleus": "119Sn"}, "method": {"name": "r²SCAN", "program": "dft", "known_error": "In our tests its isomer shifts missed 27 measured ones by 0.12 mm/s on average, and its splittings were typically a quarter off, and too large for tin(II)."}, "notes": ["The parameters are for atoms at rest. Velocities are for the γ ray of 23.87 keV. The splitting has the sign of eQVzz, for the excited level's tabulated quadrupole moment Q of −132 mb (Stone, IAEA, INDC(NDS)-0833, 2021).", "The isomer shift is against CaSnO₃ or SnO₂, from the density at the nucleus by a straight line that is fitted to the measured shifts of 27 sites. How well it ranks similar crystals hasn't been tested.", "Spin–orbit coupling is left out, which can move the gradients at and beside Sn. In our tests it moved some heavy elements' by next to nothing, and Bi's in Bi₂Se₃ by over half."], "structure": {"cell": {"a": 4.857, "c": 11.018}, "sites": [["Ba", "2a", 0, 0, 0], ["Pd", "2c", 0, 0.5, 0.25], ["Ag", "2d", 0, 0.5, 0.75], ["Sn", "4e", 0, 0, 0.3658]], "relaxed_in": "r²SCAN", "starting_structure": "a calculated one from the Alexandria database"}, "values": {"sites": {"Sn": {"isomer_shift_mm_per_s": 1.98, "quadrupole_splitting_mm_per_s": -0.88, "Vzz_1e21_V_per_m2": 10.6, "asymmetry": 0.06, "Vzz_axis": "along c (towards a neighbouring Sn)"}}}, "ground_state": {"method": "r²SCAN", "program": "dft", "energy_above_hull_meV_per_atom": 39, "magnetic_order": "none"}, "notes_on_the_results": {"notes": ["By Löwdin's projections, Sn's valence shell holds 1.45 s and 2.90 p electrons, of which the p orbital along the axis of Vzz holds 0.85 electrons, and the two across it 1.03 each on average. These counts move charge from anions to cations, so they compare only between sites with like neighbours, and to about 0.03 electron. In our tests an imbalance of under 0.2 electron followed the gradient poorly. In a few test crystals an s electron was worth about +3.6 mm/s of shift, and a p electron −0.4."]}, "run_times": {"this_property": ["r²SCAN single point with electric field gradients, 2 runs (5 atoms): 43 s (1,600 k-points) and 81 s (3,200 k-points) on 4 vCPUs (Intel Xeon).", "r²SCAN single point (5 atoms, 800 k-points): 32 s on 4 vCPUs (Intel Xeon).", "Together these used 10 vCPU-minutes."]}}